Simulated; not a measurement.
{"formula": "Ba2CoN2", "space_group": "C2/m", "property": "Bader charges", "method": {"name": "r²SCAN, with Bader's analysis of the density", "program": "our DFT code", "known_error": "In our tests on over 100 crystals, our DFT code's and VASP's mean charges of an element differed by 0.01 e in the median, and by about 0.3 e at most, in perchlorates, where our DFT code's match a calculation with all the electrons."}, "notes": ["Sites are numbered by element in the order of the structure's list, and are given only where an element's atoms differ by 0.05 e or more.", "A Bader charge is not an oxidation state: in a salt it's usually smaller, and in an alloy it also counts how the atoms share the space.", "Our own script averages the atoms' charges, and gives any maximum of the density on a bond between two like atoms of a non-metal or metalloid to those atoms.", "The remaining notes are on the crystal's structure and ground state.", "r²SCAN can choose the wrong magnetic order, or give one to a crystal that really has none."], "caution": "The crystal's structure or ground state is in some doubt; see the notes after the results.", "structure": {"cell": {"a": 11.787, "b": 5.692, "c": 7.65, "beta": 127.31}, "sites": [["Ba", "4i", 0.0659, 0, 0.3018], ["Ba", "4i", 0.3142, 0, 0.908], ["Co", "4i", 0.3743, 0, 0.3737], ["N", "4i", 0.194, 0, 0.1138], ["N", "4i", 0.4779, 0, 0.6701]], "relaxed_in": "r²SCAN", "starting_structure": "a calculated one from the Alexandria database"}, "values": {"mean_charges_e": {"Ba": 1.28, "Co": 0.55, "N": -1.56}, "charges_of_unlike_sites_e": {"N1": -1.63, "N2": -1.48}, "mean_basin_volumes_Å3": {"Ba": 26.6, "Co": 15.8, "N": 16.5}}, "ground_state": {"method": "r²SCAN", "program": "our DFT code", "energy_above_hull_meV_per_atom": 45, "magnetic_order": "antiferromagnetic"}, "notes_on_the_results": {"notes": ["The remaining notes are on the crystal's structure and ground state.", "Another structure of this formula, one from the Materials Project in space group I4/mmm, lies 20 meV per atom below the crystal.", "Calculated moments can open a gap as narrow as this crystal's in one that is really a metal, as r²SCAN's do in TaSe₂, though a real gap may also be wider."]}, "run_times": {"this_property": ["Our DFT code, r²SCAN single point with Bader charges (10 atoms, 200 k-points, spin-polarised): 38 s on 16 vCPUs (AMD EPYC)."]}}